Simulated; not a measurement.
{"material": "amorphous SiO₂/largely crystalline HfO₂ with an oxide layer of 75% Ce and 25% Eu", "family": "dipole layers between amorphous silica and largely crystalline hafnia", "design": {"dopant": "Eu", "codopant": "Ce", "share": 75}, "added_cations_1e14_per_cm2": {"Ce": 5.44, "Eu": 1.81}, "method": "Learned potentials made this structure. NEP89 quenched the two films, and PET-MAD relaxed them, and then, with every mass set to 25 u, melted the middle of the stack at 5000 K, held it at 3200 K for 4.5 ps, cooled it to 1400 K in 9 ps and then to 100 K, and relaxed it. r²SCAN in VASP at 420 eV (PAW, Γ point, dipole correction) then relaxed it for up to 12 steps, towards 0.12 eV/Å. Atoms tagged 0 stayed where the potentials put them, and those tagged 2 moved as one body. A threshold shift is the vacuum step of a blank, which is the same stack with a layer of HfO₂, less this stack's. The learned potential is poor for open 4f shells, so it melted Y in place of Eu, and only the DFT relaxation tells the two apart. There Eu is trivalent, with its 4f electrons held in the core, so their levels are left out of the gap. Our DFT code has no PAW file of Eu, Gd or Yb with 4f in the core, so VASP calculated these cells. The undoped ones are our DFT code's.", "check_against_measurements": "This method missed its check: for six elements, differences between mean shifts were 0.32 V off, where 0.25 was allowed and predicting no change gives 0.44. That supports a large change's direction, and not its size. The other quantities are unchecked. No measured shift was compared for Ce. No measured shift was compared for Eu.", "limits": "There is no silicon channel, gate metal or fixed charge, and the layer was put at the interface by hand. The potentials have no explicit long-range electrostatics. PET-MAD's energies favour large dipoles more than r²SCAN's do, so it probably exaggerates differences between layers. The slab's free faces can set its gap. The melt's height is fixed by an assumed volume for each oxide, which the added thickness mostly repeats.", "note": "This is one small glass. Its step scatters from glass to glass by 0.6 to 1.2 V, depending on the layer, so only the mean of many is a prediction. A state's shares are of its weight inside VASP's PAW spheres, and another division would give other shares.", "zero_of_the_shifts": "The blank only adds HfO₂ to HfO₂, which should shift nothing, yet its vacuum step lies 0.26 ± 0.05 V from that of the stack with no layer, for an unknown cause. So the zero of these shifts is unsure by about that much, and those from the blank were mostly more negative than the measured ones.", "threshold_shift_of_all_cells_V": {"mean": -0.483, "standard_error": 0.062, "cells": 123, "mean_from_the_stack_with_no_layer": -0.203}, "r2SCAN": {"vacuum_step_hafnia_less_silica_eV": -1.389, "slab_gap_eV": 0.944, "highest_filled_state_shares": {"O": 0.9, "Si": 0.0, "Hf": 0.0, "Ce": 0.05, "Eu": 0.04}, "lowest_empty_state_shares": {"O": 0.01, "Si": 0.0, "Hf": 0.0, "Ce": 0.99, "Eu": 0.0}, "threshold_shift_V": -0.256, "largest_force_left_eV_per_angstrom": 0.501, "dopants": {"Ce": {"effective_coordination_number": 4.83, "oxygen_bond_angstrom": 2.237, "share_of_its_oxygens_on_Si": 0.61, "share_of_its_oxygens_on_Hf": 0.43}, "Eu": {"effective_coordination_number": 4.64, "oxygen_bond_angstrom": 2.245, "share_of_its_oxygens_on_Si": 0.5, "share_of_its_oxygens_on_Hf": 0.2}}, "Si_O_Si_bridges": 39, "oxygens_on_one_Si": 19, "O_O_bonds": 0}, "structure_from_the_learned_potentials": {"cell_angstrom": [10.5, 10.5, 29.0], "elements": "O Si Si O O Si Si O O Si O O Si O O O O O Si O O O O O O O O O Si O O Si O O O Si Si O O O Si O O O Si O O Si O O Si Si Si O Si O O O O Si O O Si Si Si O Si Si O O O O O O Hf O Hf Hf O O O O Hf Hf O Hf O O O O O O Hf Hf O O Hf Hf O O Hf O O Hf Hf O O O O Hf Hf O O Hf O O Hf O O O O O Hf O O Hf O Hf O Hf O O O O Hf O O O Hf O O O O Hf O O O O Ce Ce O Eu O O O O Ce O Ce O O O Eu Ce O Ce O", "tags": "01110100000101101000111101010101000000001111011110100011100101011101100111221122212122111222121122112212222111121121112212121211122222121122112111111111111111111111111", "positions_angstrom": [[0.079, 10.281, 7.419], [8.826, 1.995, 10.397], [2.41, 8.885, 13.957], [0.956, 3.662, 9.62], [1.404, 2.57, 7.215], [6.59, 3.126, 8.86], [5.028, 10.358, 6.783], [2.867, 2.865, 5.105], [10.083, 4.404, 7.439], [9.795, 4.608, 5.828], [2.537, 8.238, 8.188], [8.084, 2.98, 9.412], [1.362, 2.436, 5.594], [7.78, 0.934, 11.03], [3.269, 1.64, 12.658], [9.0, 10.304, 5.26], [1.918, 7.549, 14.783], [5.268, 10.115, 8.363], [1.043, 3.939, 8.015], [8.203, 4.44, 5.476], [8.516, 9.481, 9.385], [4.458, 3.794, 11.444], [9.626, 2.892, 11.448], [3.084, 1.079, 9.257], [4.459, 1.349, 6.48], [1.473, 3.436, 12.302], [0.972, 0.906, 5.203], [5.286, 6.362, 11.358], [0.024, 10.211, 5.782], [0.049, 5.34, 11.497], [4.045, 9.175, 6.25], [4.373, 2.901, 12.795], [6.815, 3.069, 7.259], [0.403, 8.743, 5.26], [2.076, 5.134, 7.62], [9.358, 0.05, 8.472], [3.682, 5.298, 7.842], [0.218, 3.483, 5.067], [10.279, 6.094, 5.378], [7.656, 1.917, 5.141], [4.939, 5.024, 10.517], [3.517, 3.738, 13.922], [9.191, 9.65, 12.072], [5.761, 2.377, 13.291], [0.621, 7.326, 6.001], [3.795, 5.41, 9.436], [0.853, 0.979, 12.42], [4.639, 0.653, 9.463], [4.418, 10.205, 10.789], [2.228, 7.192, 5.79], [1.778, 2.113, 13.176], [4.264, 2.882, 5.951], [7.805, 0.562, 6.005], [8.265, 0.832, 7.55], [8.076, 8.372, 16.049], [5.603, 1.953, 9.404], [6.125, 4.529, 9.509], [6.435, 10.212, 6.001], [4.238, 3.925, 7.209], [1.149, 6.556, 11.693], [4.31, 6.599, 7.089], [0.671, 9.229, 9.662], [3.308, 7.849, 6.799], [0.412, 3.838, 11.158], [1.117, 7.882, 8.885], [9.953, 1.136, 9.558], [7.058, 3.302, 5.688], [8.061, 9.794, 10.946], [1.434, 6.868, 10.097], [5.545, 3.432, 5.072], [0.199, 7.421, 7.585], [4.719, 7.008, 20.162], [10.136, 4.917, 18.02], [1.316, 9.93, 14.586], [4.358, 3.75, 22.407], [0.476, 3.753, 23.882], [1.272, 0.516, 16.334], [3.766, 7.271, 18.4], [5.773, 5.505, 21.924], [3.243, 5.5, 22.119], [2.918, 0.248, 23.93], [0.52, 5.12, 14.838], [7.021, 1.999, 23.508], [3.211, 3.745, 18.327], [8.495, 5.5, 22.12], [7.022, 8.998, 23.508], [10.318, 7.301, 20.108], [9.734, 0.944, 16.17], [4.801, 9.136, 18.089], [8.167, 7.248, 23.931], [5.726, 3.753, 23.88], [5.77, 2.003, 21.922], [8.946, 0.401, 18.002], [1.772, 8.997, 23.509], [7.048, 3.65, 20.152], [1.89, 0.368, 20.088], [1.772, 5.499, 23.51], [4.359, 7.25, 22.409], [9.814, 3.788, 20.319], [3.126, 10.31, 16.604], [1.772, 1.999, 23.508], [0.476, 0.252, 23.881], [0.354, 9.902, 17.858], [9.609, 3.75, 22.408], [9.608, 7.251, 22.408], [0.476, 7.254, 23.884], [0.521, 2.003, 21.924], [1.838, 3.648, 19.807], [7.389, 5.649, 18.613], [5.857, 5.325, 19.879], [8.416, 3.739, 18.672], [3.244, 8.999, 22.12], [4.232, 7.058, 16.431], [4.961, 9.373, 16.063], [8.168, 0.248, 23.93], [4.525, 3.729, 20.259], [0.598, 5.439, 19.717], [7.41, 1.639, 18.613], [2.917, 7.246, 23.932], [3.244, 2.001, 22.119], [6.019, 0.46, 15.839], [8.494, 9.0, 22.12], [3.434, 0.126, 18.691], [2.918, 3.749, 23.933], [1.917, 1.796, 17.9], [9.608, 0.25, 22.406], [4.674, 0.394, 20.272], [5.788, 2.025, 19.8], [8.508, 2.102, 14.13], [4.357, 0.25, 22.407], [5.726, 0.254, 23.88], [0.523, 5.504, 21.925], [8.494, 2.001, 22.118], [5.725, 7.253, 23.883], [0.671, 9.154, 19.771], [0.522, 9.003, 21.924], [5.622, 4.587, 15.291], [4.038, 9.002, 14.213], [7.023, 5.499, 23.509], [5.773, 9.003, 21.925], [2.447, 8.679, 18.996], [9.733, 0.225, 20.07], [8.168, 3.749, 23.932], [0.713, 2.002, 19.776], [2.337, 4.239, 16.584], [8.992, 9.022, 14.886], [2.295, 5.908, 18.797], [9.897, 2.3, 18.261], [0.049, 3.693, 16.195], [4.835, 8.356, 11.917], [8.109, 9.201, 17.43], [6.64, 2.428, 15.206], [1.294, 2.092, 14.748], [4.451, 2.063, 18.265], [7.978, 3.78, 16.659], [2.505, 6.17, 12.532], [2.955, 5.515, 14.785], [8.624, 6.823, 16.066], [1.935, 0.043, 10.732], [2.516, 9.004, 12.306], [0.253, 7.598, 12.512], [6.532, 8.106, 15.612], [10.26, 7.178, 14.47], [6.497, 5.803, 16.519], [4.788, 5.155, 18.14], [9.49, 0.443, 13.752], [6.759, 8.947, 11.375]]}, "structure_after_r2SCAN": {"cell_angstrom": [10.5, 10.5, 29.0], "elements": "O Si Si O O Si Si O O Si O O Si O O O O O Si O O O O O O O O O Si O O Si O O O Si Si O O O Si O O O Si O O Si O O Si Si Si O Si O O O O Si O O Si Si Si O Si Si O O O O O O Hf O Hf Hf O O O O Hf Hf O Hf O O O O O O Hf Hf O O Hf Hf O O Hf O O Hf Hf O O O O Hf Hf O O Hf O O Hf O O O O O Hf O O Hf O Hf O Hf O O O O Hf O O O Hf O O O O Hf O O O O Ce Ce O Eu O O O O Ce O Ce O O O Eu Ce O Ce O", "tags": "01110100000101101000111101010101000000001111011110100011100101011101100111221122212122111222121122112212222111121121112212121211122222121122112111111111111111111111111", "positions_angstrom": [[0.079, 10.281, 7.419], [8.913, 2.034, 10.421], [2.741, 8.859, 13.933], [0.958, 3.702, 9.622], [1.404, 2.57, 7.215], [6.664, 3.175, 8.854], [5.028, 10.358, 6.783], [2.867, 2.865, 5.105], [10.083, 4.404, 7.439], [9.795, 4.608, 5.828], [2.537, 8.238, 8.188], [8.135, 3.045, 9.482], [1.362, 2.436, 5.594], [7.858, 0.973, 11.052], [3.691, 1.619, 12.5], [9.0, 10.304, 5.26], [2.226, 7.506, 14.702], [5.268, 10.115, 8.363], [1.043, 3.939, 8.015], [8.203, 4.44, 5.476], [8.573, 9.498, 9.445], [4.798, 3.913, 11.446], [9.779, 2.847, 11.503], [3.15, 1.031, 9.39], [4.459, 1.349, 6.48], [1.749, 3.427, 12.18], [0.972, 0.906, 5.203], [5.45, 6.5, 11.194], [0.024, 10.211, 5.782], [0.199, 5.327, 11.655], [4.045, 9.175, 6.25], [4.74, 2.905, 12.704], [6.815, 3.069, 7.259], [0.403, 8.743, 5.26], [2.076, 5.134, 7.62], [9.358, 0.05, 8.472], [3.682, 5.298, 7.842], [0.218, 3.483, 5.067], [10.279, 6.094, 5.378], [7.656, 1.917, 5.141], [5.08, 5.121, 10.432], [3.616, 3.526, 13.804], [9.685, 9.999, 11.934], [6.17, 2.515, 13.224], [0.621, 7.326, 6.001], [3.828, 5.387, 9.443], [1.306, 1.08, 12.574], [4.737, 0.686, 9.485], [4.75, 10.225, 10.803], [2.228, 7.192, 5.79], [2.329, 2.308, 13.216], [4.264, 2.882, 5.951], [7.805, 0.562, 6.005], [8.265, 0.832, 7.55], [8.507, 8.383, 15.976], [5.662, 2.01, 9.401], [6.21, 4.632, 9.37], [6.435, 10.212, 6.001], [4.238, 3.925, 7.209], [1.358, 6.53, 11.614], [4.31, 6.599, 7.089], [0.71, 9.183, 9.67], [3.308, 7.849, 6.799], [0.548, 3.83, 11.196], [1.127, 7.845, 8.867], [9.986, 1.162, 9.524], [7.058, 3.302, 5.688], [8.33, 9.883, 11.042], [1.461, 6.754, 10.0], [5.545, 3.432, 5.072], [0.199, 7.421, 7.585], [5.253, 7.011, 20.086], [10.644, 4.912, 17.947], [1.738, 9.944, 14.612], [4.968, 3.759, 22.318], [1.086, 3.762, 23.793], [1.783, 0.534, 16.333], [4.266, 7.257, 18.338], [6.384, 5.514, 21.836], [3.854, 5.509, 22.03], [3.528, 0.258, 23.841], [0.965, 5.048, 14.808], [7.632, 2.008, 23.419], [3.734, 3.75, 18.266], [9.105, 5.509, 22.031], [7.633, 9.007, 23.419], [10.877, 7.304, 20.046], [10.225, 0.907, 16.161], [5.306, 9.092, 17.982], [8.777, 7.257, 23.843], [6.337, 3.762, 23.791], [6.381, 2.012, 21.833], [9.484, 0.393, 18.001], [2.383, 9.006, 23.42], [7.575, 3.663, 20.074], [2.455, 0.369, 20.016], [2.383, 5.508, 23.421], [4.969, 7.259, 22.32], [10.361, 3.79, 20.236], [3.623, 10.324, 16.567], [2.382, 2.008, 23.419], [1.087, 0.262, 23.792], [0.898, 9.924, 17.83], [10.22, 3.759, 22.319], [10.219, 7.26, 22.319], [1.086, 7.263, 23.795], [1.132, 2.013, 21.835], [2.368, 3.658, 19.726], [7.907, 5.643, 18.537], [6.379, 5.34, 19.804], [8.952, 3.757, 18.643], [3.855, 9.008, 22.031], [4.539, 7.024, 16.318], [5.371, 9.333, 15.969], [8.778, 0.258, 23.842], [5.067, 3.741, 20.17], [1.128, 5.443, 19.636], [7.941, 1.635, 18.539], [3.527, 7.256, 23.843], [3.854, 2.01, 22.03], [6.475, 0.36, 15.623], [9.104, 9.009, 22.031], [3.985, 0.106, 18.647], [3.529, 3.758, 23.844], [2.461, 1.809, 17.874], [10.218, 0.26, 22.318], [5.253, 0.393, 20.174], [6.325, 2.043, 19.718], [9.057, 2.294, 14.308], [4.968, 0.26, 22.318], [6.336, 0.263, 23.792], [1.134, 5.513, 21.836], [9.105, 2.01, 22.029], [6.336, 7.262, 23.794], [1.239, 9.149, 19.724], [1.133, 9.012, 21.835], [5.901, 4.623, 15.226], [4.378, 8.923, 14.181], [7.633, 5.508, 23.42], [6.383, 9.012, 21.836], [2.992, 8.673, 18.952], [10.307, 0.24, 20.023], [8.779, 3.758, 23.843], [1.267, 1.997, 19.704], [2.856, 4.26, 16.522], [9.334, 9.013, 14.732], [2.818, 5.903, 18.732], [10.416, 2.303, 18.19], [0.357, 3.624, 16.088], [5.146, 8.476, 11.914], [8.638, 9.243, 17.332], [7.004, 2.445, 15.2], [1.724, 2.117, 14.783], [4.999, 2.085, 18.176], [8.437, 3.817, 16.623], [2.707, 6.137, 12.44], [3.376, 5.502, 14.818], [9.046, 6.828, 16.021], [1.899, 0.003, 10.798], [2.833, 9.02, 12.296], [0.55, 7.727, 12.334], [6.937, 8.056, 15.652], [10.572, 7.056, 14.288], [6.973, 5.775, 16.47], [5.301, 5.188, 18.062], [9.977, 0.559, 13.822], [7.195, 8.954, 11.721]]}, "run_times": ["melt and quench of 2 cells with the learned potential PET-MAD, 64 runs (167 atoms): 2,068 to 5,262 s each on 4 vCPUs (AMD EPYC, Intel Xeon).", "r²SCAN relaxation in VASP, 128 runs (167 atoms): 1,281 to 13,931 s each on 16 vCPUs (AMD EPYC, Intel Xeon).", "HSE06 single point in VASP, 4 runs (167 atoms): 1,666 to 3,541 s each on 16 vCPUs (AMD EPYC, Intel Xeon)."]}